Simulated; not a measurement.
{"formula": "BeSiP2", "space_group": "I-42d", "property": "second-order optical susceptibility", "method": {"name": "r²SCAN perturbation theory to third order, for the electrons at low frequency with the ions held", "program": "The DFT code, with our own scripts for the figures over directions", "known_error": "In our tests on CdTe, ZnGeP₂, GaAs and ZnO, whose gaps in r²SCAN are under 1.5 eV, the largest entries were 1.2, 1.2, 1.35 and 3.2 times those measured with infrared light (ZnO's by Zu et al., arXiv:2304.14532), and a smaller entry was far rougher."}, "notes": ["The response has local fields but no excitons, and keeps r²SCAN's own gap, which is about 1.5 eV on its k-mesh, though a mesh can miss the band edges.", "d is half of χ⁽²⁾, in Voigt's notation with x, y and z along a, b and c. Symmetry, and Kleinman's at low frequency, gives the entries that aren't listed, and all change sign in the inverted crystal.", "A powder's d is Kurtz and Perry's root mean square over orientations, which ignores phase matching. The largest d is a size, without its sign.", "A direction in square brackets is a lattice vector's.", "The remaining notes are on the crystal's structure and ground state.", "The gap in r²SCAN is typically 20 to 30% too narrow, by our tests."], "values": {"powder_d_pm_per_V": 16.9, "largest_d_with_pump_and_harmonic_polarised_alike_pm_per_V": 23.2, "light_polarised_for_that_d": "along [221]", "d_pm_per_V": {"d14": 20.1}, "refractive_indices_for_light_polarised": {"across c": 2.94, "along c": 2.958}, "miller_ratio_pm_per_V": 0.037}, "structure": {"cell": {"a": 5.116, "c": 10.201}, "sites": [["Be", "4a", 0, 0, 0], ["Si", "4b", 0, 0, 0.5], ["P", "8d", 0.2366, 0.25, 0.125]], "relaxed_in": "r²SCAN", "starting_structure": "a calculated one from the Alexandria database"}, "ground_state": {"method": "r²SCAN", "program": "dft", "energy_above_hull_meV_per_atom": 0, "magnetic_order": "none"}, "notes_on_the_results": {"notes": ["Miller's ratio is the powder's d over the cube of the mean linear susceptibility. The run bounds its own numerical error at 0.02 pm/V in an entry of d."]}, "run_times": {"this_property": ["r²SCAN DFPT Raman tensors and χ⁽²⁾ with their ground state (8 atoms, 5×5×5 k-mesh, 640-point k-mesh for the field's response in a reduced basis): 7.0 min on 16 vCPUs (Intel Xeon)."]}}